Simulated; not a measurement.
{"formula": "Fe5Rh", "space_group": "C2/m", "property": "magnetic moments under pressure", "method": {"name": "r²SCAN, from cells of slightly less and more volume with the shape and atoms relaxed, at 0 K", "program": "dft", "known_error": "In our tests of r²SCAN on three strongly magnetic metals, the net moment's fall with pressure was within 12% of the measured one in two of them, but three times too small in YFe₂, and in 29 crystals whose d ln m/d ln V was 1 or more, another meta-GGA found no magnetic order in half, and typically differed by a factor of two in the rest."}, "notes": ["The remaining notes are on the crystal's structure and ground state.", "r²SCAN puts the magnetic metals Cr, Fe and Co too low in energy beside many of their compounds, so one that has been made can seem unstable, most of all where that element is among its competing phases.", "r²SCAN can give a metal moments that are too large, or that the real one lacks, and can choose the wrong order."], "caution": "The crystal's structure or ground state is in some doubt; see the notes after the results.", "values": {"log_moment_slope_with_log_volume": 0.49, "hydrostatic_bulk_modulus_GPa": 188}, "structure": {"cell": {"a": 9.219, "b": 2.901, "c": 5.811, "beta": 108.53}, "sites": [["Fe", "2a", 0, 0, 0], ["Fe", "4i", 0.3316, 0, 0.6717], ["Fe", "4i", 0.332, 0, 0.1607], ["Rh", "2c", 0, 0, 0.5]], "relaxed_in": "r²SCAN", "starting_structure": "a calculated one from the Alexandria database"}, "ground_state": {"method": "r²SCAN", "program": "dft", "energy_above_hull_meV_per_atom": 1, "magnetic_order": "ferromagnetic"}, "notes_on_the_results": {"notes": ["With 2% less and more volume (steps of 0.02 in ln V), and the shape and atoms relaxed, in the same magnetic order, the pressure changes by +3.97 and −3.55 GPa, which is a bulk modulus of 188 GPa. Each 1% of volume changes a by 0.36%, b by 0.33% and c by 0.31%, and the angles too.", "The integral of the spin density's size, which is 2.73 μB per atom, changes by −0.96% when squeezed and by +1.01% when stretched, so d ln m/d ln V is 0.49. The net moment changes by −0.107 and +0.120 μB per formula unit.", "The remaining notes are on the crystal's structure and ground state.", "The ground state leaves out spin–orbit coupling, which is strong on Rh, and can change or remove the moments, and with them the order and any gap."]}, "run_times": {"this_property": ["r²SCAN relaxation in a fixed cell, 7 runs (6 atoms, 1,152 k-points, spin-polarised): from 19 s (1 step) to 30 s (3 steps) on 16 vCPUs, summing to 2.8 min."]}}